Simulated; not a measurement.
{"formula": "TiVIrAl", "space_group": "F-43m", "property": "magnetic ground state among collinear orders", "method": {"name": "r²SCAN", "program": "dft", "known_error": "On insulators without a U in our tests, it told rightly whether a magnet has a net moment or is an antiferromagnet in 124 of 135, missed measured ordered moments by 0.4 μB on average, and gave an order to 9 of 22 that really have none. Its competing phases and elements may have used any of our builds. Put on one zero, their energies agreed within 0.13 meV per atom in nine of ten, but about one magnetic run in fifty ended in another state."}, "notes": ["The moments are spins alone, and a site's is that within a sphere whose radius is about 0.4 of its atom's shortest bond.", "The values with spin–orbit coupling rest on a further run, with no atom moved and the spins started along c. All the others leave it out.", "In an intermetallic compound, boride, carbide or silicide of a transition metal, the gap in r²SCAN can be too wide as well as too narrow."], "caution": "Some of these results are doubtful; see the notes after them.", "values": {"magnetic_order": "ferromagnetic", "kind_of_order_is_decided_in_this_method": true, "net_moment_μB_per_formula_unit": 3.0, "magnetisation_T": 0.6, "site_moments_μB": {"Ti": 0.18, "V": 2.28, "Ir": 0.07}, "with_spin_orbit": {"sizes_of_spin_moments_μB": {"Ti": 0.18, "V": 2.28}, "net_spin_moment_μB_per_formula_unit": 3.0}, "without_it_on_the_same_k_points": {"sizes_of_spin_moments_μB": {"Ti": 0.18, "V": 2.28}, "net_spin_moment_μB_per_formula_unit": 3.0}, "list_of_orders": [{"order": "parallel spins", "energy_meV_per_magnetic_atom": 0}, {"order": "spins opposed in 1/4 of the V–V pairs at 4.35 Å and half at 6.15 Å", "energy_meV_per_magnetic_atom": 28}, {"order": "spins opposed in half of the V–V pairs at 4.35 Å and all at 6.15 Å", "energy_meV_per_magnetic_atom": 43}, {"order": "spins opposed in 2/3 of the V–V pairs at 4.35 Å and 1/3 at 6.15 Å", "energy_meV_per_magnetic_atom": 115}]}, "structure": {"cell": {"a": 6.149}, "sites": [["Ti", "4a", 0, 0, 0], ["V", "4c", 0.25, 0.25, 0.25], ["Ir", "4d", 0.75, 0.75, 0.75], ["Al", "4b", 0.5, 0.5, 0.5]], "relaxed_in": "r²SCAN", "starting_structure": "a calculated one from the Open Quantum Materials Database"}, "ground_state": {"method": "r²SCAN", "program": "dft", "energy_above_hull_meV_per_atom": 0}, "notes_on_the_results": {"notes": ["By their coarse meshes of k-points, the list's energies can be several meV off.", "This is the lowest state found from six collinear starts. The list's distances and energies, per V, are from rougher runs with fewer k-points, on the structure relaxed from parallel spins. With the two compared states relaxed and with the full k-points, the best other state of short period (spins opposed in half of the pairs at 4.35 Å and all at 6.15 Å) lies 43 meV per V higher. An order that turns over less often, as with two layers up and two down, or unevenly, as with one spin in four, lies closer to parallel spins, at +28 meV per V in the rougher runs, but isn't counted as the best other state. The list leaves out further states, from +144 up."]}}